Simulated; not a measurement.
{"formula": "Ba2PbAmO6", "space_group": "P-1", "property": "band gap", "method": {"name": "HSE06, without phonons or spin–orbit coupling", "program": "our DFT code", "known_error": "We have no test on such magnets, and in our tests on four magnetic dioxides of actinides HSE06 missed the measured gap by 0.3 eV on average."}, "notes": ["The least direct gap is taken within one spin.", "With americium this gap may depend on the code: in our one test, of its diiodide, VASP's was 0.4 eV narrower than our DFT code's.", "HSE06's band edges were sought on its k-mesh, at points where the ground state's bands lie at or near their edges, and where its own levels pointed to a narrower gap. So a place that symmetry doesn't fix is usually taken from those bands, and is only rough.", "Spin–orbit coupling, which is left out, splits a partly filled f shell, and may change this gap markedly.", "Coordinates of k are in the reciprocal axes of the conventional cell.", "The remaining notes are on the crystal's structure and ground state.", "The crystal's structure is within 0.1 Å of space group I4/m.", "Nearly all the compounds of Am from which the hull is built are copies of like elements' compounds, so a missing competing phase is likelier than usual.", "A partly filled 5f shell has several states in r²SCAN, and a calculation can end in one that is up to 0.1 eV per atom above the lowest, with another gap and another ranking of the magnetic orders. An order of the 5f electrons can distort a crystal far more here than it really does: in our tests it strained a cubic one by 3.5%. In our tests against measurement, r²SCAN bound trivalent americium too weakly, by about 0.8 eV for each Am atom, and tetravalent by 0.4. So it can make americium divalent where it really isn't.", "r²SCAN puts the filled 5f levels of americium too high and the empty ones too low, so the real gap may be much wider than r²SCAN's, as it was by 1.5 to 2 eV in our tests of three dioxides.", "r²SCAN can choose the wrong magnetic order, or give one to a crystal that really has none."], "caution": "The crystal's structure or ground state is in some doubt; see the notes after the results.", "values": {"band_gap_eV": 1.96, "gap_type": "indirect", "valence_top_at": "Γ", "conduction_bottom_at": "near k = (−0.04, 0.54, 0.25)", "least_direct_gap_eV": 2.23, "least_direct_gap_at": "near k = (−0.02, 0.4, 0.2)", "band_gap_with_spin_orbit_eV": null}, "structure": {"cell": {"a": 6.08, "b": 6.08, "c": 6.139, "alpha": 60.41, "beta": 60.37, "gamma": 89.99}, "sites": [["Ba", "2i", 0.2503, 0.7511, 0.4999], ["Pb", "1a", 0, 0, 0], ["Am", "1e", 0.5, 0.5, 0], ["O", "2i", 0.1999, 0.6962, 0.0096], ["O", "2i", 0.2486, 0.2381, 0.5108], ["O", "2i", 0.3, 0.2055, 0.9982]], "relaxed_in": "r²SCAN", "starting_structure": "a guess, made by putting other elements into another crystal's structure, with its cell estimated from like compounds, by learned potentials and a fit to DFT's volumes"}, "ground_state": {"method": "r²SCAN", "program": "our DFT code", "energy_above_hull_meV_per_atom": 0, "band_gap_eV": 0.34, "band_gap_with_spin_orbit_eV": 0.31, "magnetic_order": "ferromagnetic"}, "notes_on_the_results": {"notes": ["Both edges belong to the majority spin.", "HSE06 with spin–orbit coupling isn't set up here for magnets. The change that the coupling makes in r²SCAN would leave a gap of 1.93 eV, but what it does to this partly filled shell there needn't hold in HSE06.", "The remaining notes are on the crystal's structure and ground state.", "The crystal's relaxation began in space group R-3 with 10 atoms in the primitive cell, and didn't keep that symmetry.", "The ground state's moments on americium are the spins alone, without the orbital moments that spin–orbit coupling brings. The real moments on americium, and their order, may be quite different, or they may vanish."]}, "run_times": {"this_property": ["Our DFT code, HSE06 single point with band energies, 2 runs (10 atoms, 60 k-points, bands at 9 k-points, spin-polarised): 2.7 to 6.4 min each on 16 vCPUs.", "Our DFT code, PBEsol+U single point, 2 runs (10 atoms, 3×3×3 k-mesh, spin-polarised): 15 to 17 s each on 4 vCPUs (Intel Xeon).", "Our DFT code, PBEsol+U search for the lowest filling of the orbitals (10 atoms, 3×3×3 k-mesh, spin-polarised, light settings): 43 s on 4 vCPUs (Intel Xeon).", "Together these used 2.5 vCPU-hours."]}}